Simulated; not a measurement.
{"step": "Mo(NH3)F2* → Mo(NH2)F2* + H*", "face": "β-Mo₂N(001)", "about": "Part of a network of reactions for the thermal atomic layer deposition of Mo2N on itself. The slab was cut from the crystal at rev-vdW-DF2's lattice (a = 4.244, c = 7.987 Å), and is 10.3 Å thick, with its lowest 67% of atoms held and Mo and N outermost. In rev-vdW-DF2 it had the lowest surface energy of 12 endings with the film's own formula, of 8 low-index faces that aren't polar, each in its smallest cell. In rev-vdW-DF2's tests of this slab with Cl, CO and an adatom, a finer k-mesh than the energies' moved an energy of adsorption by up to 0.03 eV (1.3%), a wider cell (where the site was the same) by 0.01 eV (0.4%), and more held layers by 0.01 eV (0.6%), where the percentages are of those energies' mean size. In rev-vdW-DF2 3.5% of the bulk crystal's phonon modes are imaginary, down to 125i cm⁻¹, so it may distort, though this slab didn't. By that functional's static energies this ending would take up more N wherever the film is stable, so a lone fragment here binds to a face that would probably be partly covered. Vibrations are taken on a rigid slab, so by the reduced mass the stretch of a bond to one of its N, other than H's, can be a quarter or more too low. The film is taken to be this form of the crystal, though it may grow in another, or be amorphous.", "method": "Plane-wave PAW DFT in our DFT code. rev-vdW-DF2 made the structures and vibrations, from starts that learned potentials proposed, and r²SCAN+rVV10, optB88-vdW and RPBE are single points on those structures. optB88-vdW is close kin to rev-vdW-DF2, so their agreement shows little, and RPBE has no dispersion, so it binds large fragments too weakly. A star marks what is adsorbed. Each fragment is alone in its cell on a clean face, where a film that grows is crowded and rough. Energies are electronic, with no zero-point energy unless they say so. The slab is Mo72N36, with its lowest 72 atoms held, in a cell of 1.08 nm² by 27.5 Å, with a dipole correction. Its k-mesh is 2×2 shifted for structures and 3×3 shifted for energies, which are extrapolated from a Gaussian smearing of 0.2 eV. Each energy had a search for lower electronic states. rev-vdW-DF2's also tested for a magnet, and the other methods have spin only where it found one. Wavenumbers are with the slab held still, so by the reduced mass the stretch of a bond to one of its atoms is too low, by up to about half where that atom is much the lighter. Reactants and products are each at their lowest found, and apart, from runs that aren't among those timed here. Atoms count as bonded within 1.22 times the sum of their covalent radii plus 0.1 Å, and hollows of different stacking aren't told apart.", "search": "The learned potential PET-MAD began 18 scans and 40 guesses with the bonds half made, and refined the lowest, which it also tried at 24 other places. Another learned potential climbed from 32 copies of the lowest tops. DFT tried 3 of the lowest paths, and a lower one may exist. Moves between sites and conformers are taken to be faster than the step. One calculator jumped between all these structures, which is the likely cause of any warning on its trajectory's energy.", "known_errors": ["Against 15 barriers of small molecules on Ru, Rh, Ir and NiAl, derived from measurements (three are those of functionals that match molecular beams, one of them RPBE), the mean absolute error was 0.41 eV (46% of the mean size) in rev-vdW-DF2, 0.50 (55%) in r²SCAN+rVV10, 0.35 (39%) in optB88-vdW and 0.16 (18%) in RPBE. On average rev-vdW-DF2 put the 7 from the gas 0.56 eV (77%) too low, the 5 splittings on the surface 0.29 eV (31%) too low and the 3 recombinations 0.28 eV (22%) too high. In rev-vdW-DF2, 29 differences between them of over 0.2 eV (0.87 on average) were 58% off, and 86% had the right sign. So rev-vdW-DF2 missed our pass mark (0.2 eV and 25%, with differences under 50% off and 85% right in sign). RPBE met it. Trends between faces are barely tested. No measured case had a halogen, a precursor or a large ligand, or was on Mo or a silicide.", "In all 26 whole reactions that were checked against tabulated enthalpies (of metal halides, carbonyls and RuO₄), all four methods put the way from the gaseous precursor to the film too far uphill, by a mean 1.6 to 1.9 eV a molecule (47% to 57% of the mean size). Their spread doesn't show this error, and how it's shared among the steps is unknown.", "A random 162 steps were searched again on PET-MAD alone, about three times as hard and from another seed. In rev-vdW-DF2 its top was over 0.1 eV lower (about 14% of a typical barrier) in 24, and that much higher in 11. Only 10 of the lower ones were converged saddles that lead to the products, and those were at most 0.5 eV lower.", "As a test of the program alone, VASP made r²SCAN+rVV10 single points on the same structures for 1099 steps of smaller fragments without spin. Its barriers differed from our DFT code's by a mean 0.004 eV (0.6% of their mean size), and by at most 0.03."], "outcome": "The top is a saddle that was converged on DFT's forces, with a negative curvature along its mode. DFT relaxations from its two sides gave the structures before and after it. Those could stop at 0.05 eV/Å, so either may be a shelf and no true minimum.", "top_above_the_reactants_eV": {"rev-vdW-DF2": 0.95, "r²SCAN+rVV10": 0.85, "optB88-vdW": 1.07, "RPBE": 1.13, "range": "0.28 eV, 28% of their mean size (0.22 eV without RPBE)"}, "reaction_energy_eV": {"rev-vdW-DF2": -0.58, "r²SCAN+rVV10": -0.57, "optB88-vdW": -0.45, "RPBE": -0.35, "range": "0.23 eV, 47% of their mean size (0.13 eV without RPBE)", "signs": "agree"}, "rates": {"about": "By transition-state theory, at kT/h over the highest in free energy of the top and the two sides, with no tunnelling, diffusion or count of equivalent paths. Where two fragments meet, a constant is per site, and is to be multiplied by both coverages. The adsorbate's atoms vibrate harmonically on a rigid slab, with imaginary modes and those under 50 cm⁻¹ raised to that, which understates the entropy of what is loosely bound.", "°C": [200, 300, 400], "forward": {"rev-vdW-DF2_zero_point_change_to_the_top_eV": -0.16, "rev-vdW-DF2_prefactor_over_the_top_at_300_°C_per_s": "1.7e+12", "log10_rate_constant_per_s": {"rev-vdW-DF2": [3.9, 5.4, 6.4], "r²SCAN+rVV10": [4.9, 6.2, 7.1], "optB88-vdW": [2.6, 4.3, 5.5], "RPBE": [1.9, 3.7, 5.0], "range": [3.0, 2.5, 2.1], "range_without_RPBE": [2.3, 1.9, 1.6]}}, "backward": {"rev-vdW-DF2_zero_point_change_to_the_top_eV": 0.02, "rev-vdW-DF2_prefactor_over_the_top_at_300_°C_per_s": "1.3e+13", "log10_rate_constant_per_s": {"rev-vdW-DF2": [-3.4, -0.5, 1.5], "r²SCAN+rVV10": [-2.2, 0.5, 2.4], "optB88-vdW": [-3.3, -0.4, 1.6], "RPBE": [-2.8, 0.0, 1.9], "range": [1.2, 1.0, 0.9], "range_without_RPBE": [1.2, 1.0, 0.9]}}}, "in_rev-vdW-DF2": {"apart": {"Mo(NH3)F2*": "Mo to 4 Mo; F to 1 Mo (×2)", "Mo(NH2)F2*": "Mo to 4 Mo; F to 1 Mo; N to 1 Mo", "H*": "H to 4 Mo"}, "along_the_path": {"before": {"eV_against_the_top_on_the_structures_mesh": -0.24, "parting_N4–H7_Å": 1.06, "bonded": "Mo to 4 Mo; F to 1 Mo; N to 1 Mo"}, "top": {"eV_against_the_top_on_the_structures_mesh": 0.0, "parting_N4–H7_Å": 1.33, "bonded": "Mo to 4 Mo; F to 1 Mo; N to 1 Mo; H to 1 Mo"}, "after": {"eV_against_the_top_on_the_structures_mesh": -1.46, "parting_N4–H7_Å": 2.9, "bonded": "Mo to 4 Mo; F to 1 Mo; N to 1 Mo; H to 5 Mo"}}, "at_the_top": {"bonds_to_the_slab_Å": {"Mo1–Mo(s)": [2.61, 2.63, 2.79, 2.83], "F3–Mo(s)": [2.08], "N4–Mo(s)": [2.23], "H7–Mo(s)": [1.89]}, "own_bonds_Å": {"Mo1–F2": 1.93, "Mo1–F3": 2.03, "Mo1–N4": 2.17, "N4–H5": 1.03, "N4–H6": 1.03, "N4–H7": 1.33}, "bader_charge_e": -0.54, "bader_charges_e": {"Mo1": 1.01, "F2": -0.66, "F3": -0.66, "N4": -1.08, "H5": 0.39, "H6": 0.4, "H7": 0.06}, "work_function_eV": {"clean": 4.15, "with_it": 4.55}, "d_band_centre_of_the_bonded_atoms_when_clean_eV": -0.3, "moment_of_the_cell_μB": 0.37, "largest_move_of_a_slab_atom_Å": 0.14, "wavenumbers_cm-1": "1177i 52 108 120 168 173 199 217 363 378 411 462 518 575 621 897 1104 1429 1512 3316 3393", "structure_Å": "Mo1 0.00 0.00 1.50; F2 0.01 -0.01 3.42; F3 -1.45 -1.41 1.74; N4 1.56 1.45 1.92; H5 1.16 2.22 2.47; H6 2.22 0.93 2.51; H7 2.49 2.09 1.20; Mo(s) 1.51 1.50 -0.31; Mo(s) -1.54 -1.50 -0.33; Mo(s) 1.38 -1.44 -0.19; Mo(s) -1.42 1.44 -0.19"}}, "doubts": ["Some of these results are doubtful; see the notes after them."], "notes_on_the_results": {"doubts": ["The top has a moment in r²SCAN+rVV10 that differs from rev-vdW-DF2's by over 2 μB, so that energy may include the slab's own magnetism."]}, "run_times": ["a search for a fragment's poses with the learned potential PET-MAD (115 atoms): 859 s on 16 vCPUs (AMD EPYC).", "a search for a step's saddles with the learned potential PET-MAD (115 atoms): 1,650 s on 16 vCPUs (Intel Xeon).", "rev-vdW-DF2 search for a saddle and its ends in our DFT code, with the learned potential PET-MAD choosing the steps (115 atoms): 2,262 s on 16 vCPUs (Intel Xeon).", "rev-vdW-DF2 relaxation of a slab in our DFT code (108 atoms): 56 s on 16 vCPUs (AMD EPYC).", "rev-vdW-DF2 single point on a slab in our DFT code, with a search for lower electronic states, 3 runs (108 to 115 atoms): 31 to 2,749 s each on 16 vCPUs (AMD EPYC, Intel Xeon).", "r²SCAN+rVV10 single point on a slab in our DFT code, with a search for lower electronic states (108 atoms): 227 s on 16 vCPUs (AMD EPYC).", "optB88-vdW single point on a slab in our DFT code, with a search for lower electronic states (108 atoms): 95 s on 16 vCPUs (Intel Xeon).", "RPBE single point on a slab in our DFT code, with a search for lower electronic states (108 atoms): 122 s on 16 vCPUs (Intel Xeon).", "searches for saddles and their ends with a learned potential, and not DFT (115 atoms): 17 s on one shared H100.", "r²SCAN+rVV10 single point on a slab in our DFT code, with a search for lower electronic states (115 atoms): 1,386 s on 32 vCPUs (AMD EPYC).", "optB88-vdW single point on a slab in our DFT code, with a search for lower electronic states (115 atoms): 276 s on 32 vCPUs (AMD EPYC).", "RPBE single point on a slab in our DFT code, with a search for lower electronic states (115 atoms): 256 s on 32 vCPUs (AMD EPYC).", "rev-vdW-DF2 force constants of an adsorbate by finite differences in our DFT code, 2 runs (115 atoms): 556 to 1,116 s each on 16 vCPUs (AMD EPYC, Intel Xeon)."]}